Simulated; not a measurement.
{"formula": "HfMoSb4", "space_group": "Cm", "property": "plasma frequency and Fermi velocity", "method": {"name": "r²SCAN", "program": "The DFT code and BoltzTraP2 26.3.1", "known_error": "In our tests on 28 metals, its plasma frequencies missed the measured ones by 13% in the median and were mostly too high, most of all in the magnets Fe and FeSn, at 1.7 and 2.6 times the measured."}, "notes": ["The sums over the Fermi surface are at 300 K, without spin–orbit coupling. The plasma frequency is Drude's, unscreened. All electrons are taken to have one mean free path λ, which isn't calculated. Correlations that make electrons heavier are left out."], "caution": "Some of these results are doubtful; see the notes after them.", "values": {"plasma_frequency_eV": 0.41, "rms_fermi_velocity_1e5_m_per_s": 2.11, "resistivity_times_mean_free_path_1e-16_ohm_m2": 686, "lowest_plasma_frequency_eV": 0.32, "highest_plasma_frequency_eV": 0.51, "resistivity_times_mean_free_path_along_best_axis_1e-16_ohm_m2": 483, "resistivity_times_mean_free_path_along_worst_axis_1e-16_ohm_m2": 947}, "structure": {"cell": {"a": 10.316, "b": 3.664, "c": 8.443, "beta": 119.63}, "sites": [["Hf", "2a", 0, 0, 0], ["Mo", "2a", 0.3042, 0, 0.3831], ["Sb", "2a", 0.2925, 0, 0.7136], ["Sb", "2a", 0.5609, 0, 0.3074], ["Sb", "2a", 0.7565, 0, 0.0976], ["Sb", "2a", 0.9952, 0, 0.6449]], "relaxed_in": "r²SCAN", "starting_structure": "a calculated one from the Materials Project"}, "ground_state": {"method": "r²SCAN", "program": "dft", "energy_above_hull_meV_per_atom": 0, "magnetic_order": "none"}, "notes_on_the_results": {"notes": ["The plasma frequency is 0.51 eV at 4° from the normal to the ab plane, 0.38 along b and 0.32 at 4° from a, with a root mean square of 0.41. On their own k-mesh, these sums have 0.034 states per eV and atom at the Fermi level.", "The resistivity times λ is 483 × 10⁻¹⁶ Ω m² at 3° from the normal to the ab plane, 799 along b and 947 at 3° from a, with a harmonic mean of 686.", "A check of the slopes at some points suggests that the interpolation makes the plasma frequency about 4% too low.", "In this method it has few carriers, whose number rests on a slight overlap of the bands, so these figures are only rough.", "The remaining notes are on the crystal's structure and ground state.", "The ground state's bands, in r²SCAN, touch or overlap only slightly, and that functional can close a real gap."]}, "run_times": {"this_property": ["r²SCAN single point with band energies (6 atoms, 180 k-points, bands at 148 k-points): 27 s on 4 vCPUs (AMD EPYC).", "r²SCAN single point with band energies, 12 runs (6 atoms, 180 k-points): from 13 s (bands at 320 k-points) to 53 s (bands at 2,261 k-points) on 16 vCPUs, summing to 6.5 min.", "BoltzTraP2, band interpolation and Boltzmann transport, 4 runs (6 atoms): from 2 s (2 bands, 148 irreducible k-points) to 49 s (3 bands, 2,905 irreducible k-points) on 4 vCPUs (AMD EPYC), summing to 60 s.", "BoltzTraP2, band interpolation and Boltzmann transport (6 atoms, 3 bands, 9,044 irreducible k-points): 3.5 min on 32 vCPUs (AMD EPYC).", "Together these used 3.7 vCPU-hours."]}}